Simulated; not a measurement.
{"formula": "Ni7Ga3", "space_group": "C2/m", "property": "magnetic moments under pressure", "method": {"name": "r²SCAN, from cells of slightly less and more volume with the shape and atoms relaxed, at 0 K", "program": "dft", "known_error": "In our tests of r²SCAN on three strongly magnetic metals, the net moment's fall with pressure was within 12% of the measured one in two of them, but three times too small in YFe₂, and in 29 crystals whose d ln m/d ln V was 1 or more, another meta-GGA found no magnetic order in half, and typically differed by a factor of two in the rest."}, "caution": "The crystal's structure or ground state is in some doubt; see the notes after the results.", "values": {"log_moment_slope_with_log_volume": 5.26, "hydrostatic_bulk_modulus_GPa": 196}, "structure": {"cell": {"a": 12.827, "b": 3.633, "c": 5.005, "beta": 105.5}, "sites": [["Ni", "2a", 0, 0, 0], ["Ni", "4i", 0.2023, 0, 0.615], ["Ni", "4i", 0.3952, 0, 0.1805], ["Ni", "4i", 0.4029, 0, 0.6841], ["Ga", "2c", 0, 0, 0.5], ["Ga", "4i", 0.194, 0, 0.1246]], "relaxed_in": "r²SCAN", "starting_structure": "a calculated one, made by putting other elements into a structure from the Materials Project or the Crystallography Open Database and relaxing it with the learned potential PET-OMat"}, "ground_state": {"method": "r²SCAN", "program": "dft", "energy_above_hull_meV_per_atom": 12, "magnetic_order": "antiferromagnetic", "kind_of_order_is_decided_in_this_method": false}, "notes_on_the_results": {"notes": ["With 2% less and more volume (steps of 0.02 in ln V), and the shape and atoms relaxed, in the same magnetic order, the pressure changes by +4.10 and −3.72 GPa, which is a bulk modulus of 196 GPa. Each 1% of volume changes a by 0.33%, b by 0.32% and c by 0.35%, and the angles too.", "The integral of the spin density's size, which is 0.11 μB per atom, changes by −10.74% when squeezed and by +10.29% when stretched, so d ln m/d ln V is 5.26.", "The remaining notes are on the crystal's structure and ground state.", "Learned potentials relaxed some other structures of this formula and put them higher, and DFT didn't calculate them, so one may still be lower.", "The magnetic order is undecided, since the lowest states are too close to rank with confidence. Only some starts reach its moments, and DFT often gives such a metal moments that the real one lacks, so this one's may not be real."]}, "run_times": {"this_property": ["r²SCAN relaxation in a fixed cell, 9 runs (20 atoms, 400 k-points, spin-polarised): from 72 s to 2.3 min (both of those: 3 steps) on 16 vCPUs (Intel Xeon), summing to 15 min."]}}